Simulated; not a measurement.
{"formula": "Rb6CaTe4", "space_group": "P6_3mc", "property": "relaxed structure and formation energy", "method": {"name": "r²SCAN+rVV10", "program": "dft"}, "notes": ["A learned potential took the relaxation's first steps, and DFT finished it. No distortion of lower symmetry was looked for, except any that an order of spins or orbitals brings, so the crystal may be unstable against one.", "The values with spin–orbit coupling rest on a further run, with no atom moved. All the others leave it out.", "The hull is built from a list of measured and predicted phases of these elements, in the same method. Most of those were relaxed by a learned potential and then loosely by DFT, which in a few left the potential's cell as it was.", "A label such as Rb1 counts that element's sites, in the structure's order.", "The formation energy is relative to bcc Rb, fcc Ca and trigonal Te.", "Our list of phases has no other structure of this formula, so none was compared.", "The gap in r²SCAN+rVV10 is typically 20 to 30% too narrow, by our tests.", "With spin–orbit coupling a gap in r²SCAN+rVV10 is usually too narrow, so it needn't be nearer the real one than the gap without."], "values": {"formation_energy_eV_per_atom": -1.336, "energy_above_hull_meV_per_atom": 0, "cohesive_energy_eV_per_atom": 2.9, "band_gap_eV": 2.45, "gap_is_direct": true, "least_direct_gap_eV": 2.45, "density_g_per_cm3": 3.49, "volume_Å3_per_atom": 45.94, "magnetic_order": "none", "formation_energy_with_spin_orbit_eV_per_atom": -1.331, "band_gap_with_spin_orbit_eV": 2.3, "least_direct_gap_with_spin_orbit_eV": 2.3, "dimensions_of_bonding": 3, "is_polar": true, "nearest_neighbours_Å": {"Ca–Te": 3.03, "Rb–Te": 3.56}, "neighbours": {"Rb1": "4 Te (2 at 3.56, 1 at 3.67 and 1 at 3.75 Å) [RbTe₄, with angles of 82, 105, 107 and 137°]", "Rb2": "6 Te at 3.68 to 4.34 Å, 2 Ca at 4.01 and 4.32 Å and 6 Rb (2 at 4.15, 2 at 4.29 and 2 at 4.39 Å) [RbTe₆ octahedron, uneven bonds, angles 71 to 100°]", "Ca": "4 Te (3 at 3.03 and 1 at 3.04 Å) [CaTe₄ tetrahedron]", "Te1": "1 Ca at 3.04 Å and 9 Rb (3 at 3.68, 3 at 3.75 and 3 at 4.34 Å)", "Te2": "1 Ca at 3.03 Å and 7 Rb at 3.56 to 3.99 Å"}, "lowest_mixture_of_other_formulas": [{"formula": "Rb2Te", "space_group": "Pnma", "share_of_atoms": 0.818, "formation_energy_eV_per_atom": -1.198, "structure_is_from": "the Materials Project"}, {"formula": "CaTe", "space_group": "Fm-3m", "share_of_atoms": 0.182, "formation_energy_eV_per_atom": -1.927, "structure_is_from": "the Materials Project"}], "energy_above_that_mixture_meV_per_atom": -6}, "structure": {"cell": {"a": 11.677, "c": 8.559}, "sites": [["Rb", "6c", 0.1484, 0.8516, 0], ["Rb", "6c", 0.4755, 0.5245, 0.3076], ["Ca", "2b", "1/3", "2/3", 0.6843], ["Te", "2b", "1/3", "2/3", 0.039], ["Te", "6c", 0.1897, 0.8103, 0.5822]], "relaxed_in": "r²SCAN+rVV10", "before_relaxation": {"source": "a guess, made by putting other elements into another crystal's structure, and relaxing or resizing it with learned potentials", "space_group": "P6_3mc", "cell": {"a": 11.658, "c": 8.863}, "sites": [["Rb", "6c", 0.148, 0.852, 0], ["Rb", "6c", 0.4728, 0.5272, 0.3186], ["Ca", "2b", "1/3", "2/3", 0.7001], ["Te", "2b", "1/3", "2/3", 0.0438], ["Te", "6c", 0.1901, 0.8099, 0.5962]]}}, "notes_on_the_results": {"notes": ["The relaxed crystal is itself among the listed phases, one built by analogy with a form of Rb₆CaSe₄.", "No moments survive from a start with parallel spins.", "The band gap is direct, at Γ."], "on_the_method": {"known_error": "On compounds with a large volume per atom in our tests, it missed measured formation enthalpies by 0.06 eV per atom and volumes by 1.7% on average. Its competing phases and elements may have used any of our builds. Put on one zero, their energies agreed within 0.13 meV per atom in nine of ten, but about one magnetic run in fifty ended in another state."}}, "run_times": {"relaxation_and_ground_state": ["The learned potential PET-MAD, first guess at the structure, which DFT may not use (22 atoms): 10 s on 4 vCPUs (AMD EPYC).", "r²SCAN+rVV10 single point, 2 runs (22 atoms, 12 k-points): 13 s and 53 s (spin-polarised) on 4 vCPUs (Intel Xeon).", "r²SCAN+rVV10 relaxation, 2 runs (22 atoms): 21 s (80 k-points, 2 steps) and 27 s (12 k-points, 6 steps) on 16 vCPUs (Intel Xeon).", "r²SCAN+rVV10 single point with band energies (22 atoms, 12 k-points, bands at 28 k-points): 43 s on 16 vCPUs (Intel Xeon).", "r²SCAN+rVV10 single point with band energies (22 atoms, 12 k-points, bands at 3 k-points): 17 s on 4 vCPUs (Intel Xeon).", "r²SCAN+rVV10+SOC single point with band energies, 2 runs (22 atoms, 12 k-points): 46 s (bands at 10 k-points) and 77 s (with a search for the band edges over many further k-points) on 16 vCPUs (Intel Xeon).", "Together these used 63 vCPU-minutes."]}}